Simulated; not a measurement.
{"material": "amorphous SiO₂/largely crystalline HfO₂ with an oxide layer of 75% Lu and 25% Ti", "family": "dipole layers between amorphous silica and largely crystalline hafnia", "design": {"dopant": "Lu", "codopant": "Ti", "share": 25}, "added_cations_1e14_per_cm2": {"Lu": 5.44, "Ti": 1.81}, "method": "Learned potentials made this structure. NEP89 quenched the two films, and PET-MAD relaxed them, and then, with every mass set to 25 u, melted the middle of the stack at 5000 K, held it at 3200 K for 4.5 ps, cooled it to 1400 K in 9 ps and then to 100 K, and relaxed it. r²SCAN at 500 eV (PAW, Γ point, dipole correction) then relaxed it for up to 12 steps, towards 0.12 eV/Å. Atoms tagged 0 stayed where the potentials put them, and those tagged 2 moved as one body. The undoped stacks' and crystalline oxides' values were calculated beforehand in the DFT code, with the same PAW files. A threshold shift is the vacuum step of a blank, which is the same stack with a layer of HfO₂, less this stack's.", "check_against_measurements": "This method missed its check: for six elements, differences between mean shifts were 0.32 V off, where 0.25 was allowed and predicting no change gives 0.44. That supports a large change's direction, and not its size. The other quantities are unchecked. No measured shift was compared for Lu. Measured with Ti alone, in other stacks: about +0.25 V for 1 nm of its oxide (Maeng et al., Applied Physics Letters 96, 082905, 2010).", "limits": "There is no silicon channel, gate metal or fixed charge, and the layer was put at the interface by hand. The potentials have no explicit long-range electrostatics. PET-MAD's energies favour large dipoles more than r²SCAN's do, so it probably exaggerates differences between layers. The slab's free faces can set its gap. The melt's height is fixed by an assumed volume for each oxide, which the added thickness mostly repeats.", "note": "This is one small glass. Its step scatters from glass to glass by 0.6 to 1.2 V, depending on the layer, so only the mean of many is a prediction. A state's shares are as the DFT code divides it among the atoms, and another division would give other shares.", "zero_of_the_shifts": "The blank only adds HfO₂ to HfO₂, which should shift nothing, yet its vacuum step lies 0.26 ± 0.05 V from that of the stack with no layer, for an unknown cause. So the zero of these shifts is unsure by about that much, and those from the blank were mostly more negative than the measured ones. This layer's mean shift is negative from the blank and positive from the stack with no layer, so the calculation doesn't show which way it moves a threshold.", "threshold_shift_of_all_cells_V": {"mean": -0.221, "standard_error": 0.071, "cells": 128, "mean_from_the_stack_with_no_layer": 0.044}, "r2SCAN": {"vacuum_step_hafnia_less_silica_eV": -1.393, "slab_gap_eV": 3.092, "highest_filled_state_shares": {"O": 0.91, "Si": 0.01, "Hf": 0.01, "Ti": 0.0, "Lu": 0.06}, "lowest_empty_state_shares": {"O": 0.19, "Si": 0.01, "Hf": 0.01, "Ti": 0.78, "Lu": 0.01}, "threshold_shift_V": 0.127, "largest_force_left_eV_per_angstrom": 0.114, "dopants": {"Lu": {"effective_coordination_number": 5.94, "oxygen_bond_angstrom": 2.224, "share_of_its_oxygens_on_Si": 0.33, "share_of_its_oxygens_on_Hf": 0.73}, "Ti": {"effective_coordination_number": 4.35, "oxygen_bond_angstrom": 1.877, "share_of_its_oxygens_on_Si": 0.67, "share_of_its_oxygens_on_Hf": 0.33}}, "Si_O_Si_bridges": 39, "oxygens_on_one_Si": 18, "O_O_bonds": 0}, "structure_from_the_learned_potentials": {"cell_angstrom": [10.5, 10.5, 29.0], "elements": "O O Si O O O O O O Si Si O Si Si Si O O O Si O O O Si O O O Si Si O O Si O O O Si O Si O O Si O O O O O Si O Si O Si Si O O Si Si Si O O O O O Si O O O O Si Si O O O O Hf O O Hf Hf O O Hf O O O Hf O O O O O O O O O Hf O O O Hf Hf O O Hf O Hf O O Hf O Hf O Hf O O O Hf O Hf Hf O O O O O Hf Hf O Hf Hf Hf Hf O O O O O O Hf O O O O Hf O O O O Ti O Lu O Lu O Lu O O Lu Lu O Ti Lu O O O O O", "tags": "011110111000001011111011111000010110111000100010011000110110111011010101211221211111222112112222112221111222212121111222221121121111112211222222111111111111111111111", "positions_angstrom": [[4.499, 5.243, 8.072], [2.173, 2.573, 9.463], [9.404, 3.844, 14.031], [8.124, 7.288, 13.459], [0.897, 7.407, 14.53], [5.368, 9.921, 7.902], [8.66, 1.25, 16.11], [0.659, 10.276, 13.628], [9.322, 7.086, 16.638], [0.792, 3.009, 8.723], [7.914, 2.068, 6.449], [8.447, 5.785, 8.582], [2.76, 0.124, 5.708], [0.438, 2.083, 5.938], [8.921, 7.584, 12.133], [2.792, 8.955, 5.295], [1.252, 9.953, 11.08], [10.258, 6.636, 12.152], [4.805, 7.118, 14.259], [8.147, 7.209, 10.776], [3.858, 0.052, 14.442], [0.823, 3.657, 5.554], [2.582, 9.022, 11.032], [6.064, 1.211, 9.919], [6.21, 7.242, 8.884], [9.543, 3.706, 12.402], [0.026, 10.24, 12.123], [3.788, 9.513, 8.096], [1.086, 4.467, 8.004], [6.609, 2.054, 5.444], [2.963, 7.455, 6.126], [4.034, 6.642, 10.286], [4.731, 3.863, 5.818], [6.039, 2.87, 12.262], [5.136, 6.053, 9.318], [4.02, 1.155, 5.29], [2.745, 2.782, 10.947], [3.927, 4.822, 18.098], [6.329, 5.227, 10.135], [8.201, 5.135, 7.125], [9.337, 1.757, 5.695], [6.716, 5.608, 6.556], [9.825, 1.148, 11.748], [8.079, 3.522, 7.153], [2.84, 0.066, 7.328], [6.01, 0.874, 8.318], [7.915, 3.939, 14.518], [5.057, 2.26, 5.976], [9.622, 5.495, 6.355], [10.354, 2.647, 11.496], [5.511, 1.625, 11.427], [3.342, 8.028, 7.603], [1.396, 0.926, 5.248], [5.08, 5.308, 6.543], [0.559, 6.205, 13.455], [7.428, 0.27, 16.339], [7.493, 1.018, 7.639], [8.0, 9.31, 15.921], [3.87, 1.693, 11.266], [1.676, 6.366, 6.142], [3.308, 4.277, 11.112], [7.404, 6.389, 9.648], [10.186, 3.037, 9.913], [4.261, 6.503, 5.745], [3.405, 9.422, 9.703], [5.81, 6.238, 15.151], [0.707, 5.04, 6.492], [4.795, 9.882, 13.259], [0.707, 1.94, 7.52], [9.388, 9.124, 11.986], [5.08, 1.998, 7.589], [5.756, 0.281, 12.373], [9.07, 4.659, 22.213], [5.616, 10.167, 20.12], [10.102, 5.32, 14.488], [3.818, 2.072, 23.318], [7.318, 2.073, 23.32], [1.036, 7.312, 18.122], [5.567, 6.021, 23.693], [2.191, 9.134, 14.384], [0.151, 10.229, 18.003], [3.739, 7.697, 18.408], [9.094, 7.37, 19.623], [0.281, 1.009, 19.583], [0.314, 8.796, 21.937], [9.071, 3.217, 23.742], [3.818, 8.795, 21.934], [5.646, 4.891, 20.012], [5.617, 7.407, 20.041], [3.822, 6.073, 21.735], [1.444, 2.658, 11.962], [0.099, 4.929, 17.913], [7.312, 8.794, 21.935], [9.063, 9.908, 22.22], [7.316, 6.075, 21.735], [9.064, 0.773, 23.693], [2.053, 5.243, 20.009], [0.197, 6.127, 19.625], [5.566, 9.911, 22.223], [7.322, 3.545, 21.927], [2.067, 3.214, 23.736], [3.96, 6.098, 19.611], [5.523, 2.216, 19.763], [4.298, 1.765, 15.79], [7.36, 2.419, 18.093], [0.318, 6.075, 21.733], [5.571, 4.661, 22.212], [5.567, 0.776, 23.699], [0.315, 7.318, 23.323], [8.977, 10.182, 20.041], [3.816, 7.319, 23.323], [7.144, 10.331, 17.993], [9.062, 8.463, 23.747], [2.066, 2.168, 19.59], [8.991, 3.54, 18.408], [2.041, 10.141, 20.036], [7.299, 6.304, 19.543], [0.316, 2.072, 23.317], [2.066, 6.019, 23.689], [3.82, 3.543, 21.925], [2.066, 0.772, 23.69], [0.314, 0.824, 21.734], [3.729, 3.123, 14.202], [7.315, 1.08, 19.664], [7.313, 7.319, 23.324], [9.091, 4.853, 20.049], [0.562, 6.33, 16.417], [2.066, 9.906, 22.218], [5.451, 8.828, 18.61], [3.82, 1.098, 19.579], [0.082, 2.843, 14.611], [9.093, 2.214, 19.921], [7.377, 4.92, 18.046], [4.016, 10.252, 18.051], [3.824, 0.824, 21.736], [2.066, 8.462, 23.746], [5.644, 3.629, 18.147], [5.51, 3.353, 16.051], [7.314, 0.825, 21.736], [0.318, 3.544, 21.923], [5.563, 8.466, 23.752], [2.07, 4.658, 22.212], [9.067, 6.021, 23.691], [5.569, 3.219, 23.738], [5.989, 0.66, 15.777], [1.715, 9.785, 16.093], [2.002, 3.562, 14.588], [1.925, 4.786, 15.921], [2.155, 9.162, 18.095], [2.14, 7.529, 11.533], [7.632, 7.323, 15.431], [6.98, 7.671, 17.932], [0.221, 1.035, 16.031], [3.452, 7.638, 14.93], [2.173, 2.179, 15.934], [5.871, 4.119, 14.003], [2.119, 3.53, 17.879], [3.47, 9.375, 12.395], [3.202, 5.957, 11.75], [8.926, 8.86, 18.093], [3.989, 2.263, 17.77], [5.553, 8.525, 13.77], [0.12, 2.353, 17.845], [1.828, 5.245, 13.154], [4.552, 6.053, 13.022]]}, "structure_after_r2SCAN": {"cell_angstrom": [10.5, 10.5, 29.0], "elements": "O O Si O O O O O O Si Si O Si Si Si O O O Si O O O Si O O O Si Si O O Si O O O Si O Si O O Si O O O O O Si O Si O Si Si O O Si Si Si O O O O O Si O O O O Si Si O O O O Hf O O Hf Hf O O Hf O O O Hf O O O O O O O O O Hf O O O Hf Hf O O Hf O Hf O O Hf O Hf O Hf O O O Hf O Hf Hf O O O O O Hf Hf O Hf Hf Hf Hf O O O O O O Hf O O O O Hf O O O O Ti O Lu O Lu O Lu O O Lu Lu O Ti Lu O O O O O", "tags": "011110111000001011111011111000010110111000100010011000110110111011010101211221211111222112112222112221111222212121111222221121121111112211222222111111111111111111111", "positions_angstrom": [[4.499, 5.243, 8.072], [2.155, 2.55, 9.467], [9.364, 3.966, 13.923], [7.952, 7.235, 13.267], [0.844, 7.514, 14.264], [5.368, 9.921, 7.902], [8.651, 1.256, 15.854], [0.603, 10.432, 13.586], [9.403, 7.244, 16.422], [0.792, 3.009, 8.723], [7.914, 2.068, 6.449], [8.447, 5.785, 8.582], [2.76, 0.124, 5.708], [0.438, 2.083, 5.938], [8.806, 7.67, 12.015], [2.792, 8.955, 5.295], [1.177, 9.983, 11.067], [10.131, 6.704, 11.949], [4.716, 7.166, 14.196], [8.083, 7.474, 10.588], [3.796, 0.123, 14.313], [0.823, 3.657, 5.554], [2.516, 9.063, 10.98], [6.057, 1.221, 9.903], [6.174, 7.272, 8.742], [9.484, 3.802, 12.299], [-0.053, 10.324, 12.095], [3.788, 9.513, 8.096], [1.086, 4.467, 8.004], [6.609, 2.054, 5.444], [2.963, 7.455, 6.126], [3.992, 6.739, 10.206], [4.731, 3.863, 5.818], [6.06, 2.91, 12.178], [5.116, 6.118, 9.281], [4.02, 1.155, 5.29], [2.74, 2.809, 10.935], [3.934, 4.91, 17.835], [6.318, 5.371, 10.156], [8.201, 5.135, 7.125], [9.337, 1.757, 5.695], [6.716, 5.608, 6.556], [9.765, 1.226, 11.686], [8.079, 3.522, 7.153], [2.84, 0.066, 7.328], [6.01, 0.874, 8.318], [7.889, 4.085, 14.449], [5.057, 2.26, 5.976], [9.622, 5.495, 6.355], [10.319, 2.716, 11.454], [5.507, 1.65, 11.394], [3.342, 8.028, 7.603], [1.396, 0.926, 5.248], [5.08, 5.308, 6.543], [0.484, 6.298, 13.225], [7.401, 0.296, 16.054], [7.493, 1.018, 7.639], [7.924, 9.319, 15.647], [3.86, 1.718, 11.267], [1.676, 6.366, 6.142], [3.328, 4.301, 11.035], [7.381, 6.495, 9.561], [10.167, 3.085, 9.875], [4.261, 6.503, 5.745], [3.357, 9.471, 9.677], [5.719, 6.276, 15.073], [0.707, 5.04, 6.492], [4.768, 9.932, 13.185], [0.707, 1.94, 7.52], [9.303, 9.211, 12.052], [5.08, 1.998, 7.589], [5.765, 0.304, 12.322], [9.069, 4.739, 21.946], [5.612, 10.241, 19.857], [10.062, 5.448, 14.322], [3.818, 2.152, 23.051], [7.318, 2.153, 23.053], [1.103, 7.361, 17.911], [5.567, 6.102, 23.426], [2.145, 9.193, 14.192], [0.153, 10.31, 17.768], [3.749, 7.777, 18.176], [9.1, 7.436, 19.342], [0.277, 1.103, 19.325], [0.314, 8.876, 21.67], [9.07, 3.297, 23.475], [3.817, 8.875, 21.667], [5.652, 4.97, 19.746], [5.631, 7.487, 19.786], [3.822, 6.153, 21.468], [1.417, 2.726, 11.946], [0.077, 5.021, 17.623], [7.312, 8.874, 21.668], [9.062, 9.988, 21.953], [7.316, 6.155, 21.468], [9.063, 0.853, 23.425], [2.052, 5.29, 19.741], [0.192, 6.192, 19.358], [5.565, 9.992, 21.956], [7.322, 3.625, 21.659], [2.067, 3.295, 23.469], [3.959, 6.171, 19.342], [5.526, 2.293, 19.52], [4.274, 1.824, 15.59], [7.357, 2.495, 17.842], [0.318, 6.156, 21.466], [5.57, 4.741, 21.944], [5.566, 0.856, 23.432], [0.314, 7.398, 23.056], [8.962, 10.256, 19.781], [3.816, 7.399, 23.056], [7.132, 10.401, 17.724], [9.062, 8.543, 23.48], [2.066, 2.232, 19.342], [8.988, 3.61, 18.142], [2.048, 10.214, 19.794], [7.306, 6.38, 19.277], [0.316, 2.152, 23.05], [2.065, 6.1, 23.422], [3.82, 3.624, 21.658], [2.066, 0.853, 23.423], [0.314, 0.904, 21.466], [3.71, 3.19, 14.0], [7.316, 1.156, 19.397], [7.312, 7.399, 23.057], [9.091, 4.919, 19.783], [0.618, 6.444, 16.182], [2.065, 9.987, 21.951], [5.456, 8.896, 18.354], [3.827, 1.172, 19.322], [0.027, 2.959, 14.491], [9.087, 2.294, 19.666], [7.383, 5.01, 17.769], [4.027, 10.336, 17.779], [3.824, 0.904, 21.468], [2.066, 8.542, 23.478], [5.648, 3.703, 17.907], [5.506, 3.401, 15.837], [7.313, 0.905, 21.469], [0.318, 3.625, 21.656], [5.563, 8.546, 23.485], [2.07, 4.739, 21.944], [9.066, 6.102, 23.424], [5.568, 3.299, 23.471], [5.968, 0.721, 15.501], [1.718, 9.838, 15.902], [1.98, 3.619, 14.367], [1.938, 4.867, 15.671], [2.164, 9.234, 17.882], [2.073, 7.576, 11.486], [7.614, 7.287, 15.311], [6.976, 7.729, 17.668], [0.221, 1.072, 15.779], [3.35, 7.674, 14.856], [2.154, 2.243, 15.712], [5.843, 4.223, 13.862], [2.105, 3.614, 17.64], [3.446, 9.419, 12.306], [3.155, 5.998, 11.643], [8.934, 8.956, 17.838], [3.977, 2.353, 17.548], [5.472, 8.562, 13.718], [0.114, 2.435, 17.607], [1.728, 5.306, 12.935], [4.472, 6.124, 12.935]]}, "run_times": ["melt and quench of 2 cells with the learned potential PET-MAD, 64 runs (165 atoms): 2,186 to 5,502 s each on 4 vCPUs (AMD EPYC, Intel Xeon).", "r²SCAN relaxation, 128 runs (165 atoms): 105 to 862 s each on 16 vCPUs (AMD EPYC, Intel Xeon).", "HSE06 single point, 4 runs (165 atoms): 472 to 562 s each on 16 vCPUs (AMD EPYC)."]}